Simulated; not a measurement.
{"material": "amorphous SiO₂/largely crystalline HfO₂ with an oxide layer of 75% Ac and 25% Pb", "family": "dipole layers between amorphous silica and largely crystalline hafnia", "design": {"dopant": "Pb", "codopant": "Ac", "share": 75}, "added_cations_1e14_per_cm2": {"Ac": 5.44, "Pb": 1.81}, "method": "Learned potentials made this structure. NEP89 quenched the two films, and PET-MAD relaxed them, and then, with every mass set to 25 u, melted the middle of the stack at 5000 K, held it at 3200 K for 4.5 ps, cooled it to 1400 K in 9 ps and then to 100 K, and relaxed it. r²SCAN at 500 eV (PAW, Γ point, dipole correction) then relaxed it for up to 12 steps, towards 0.12 eV/Å. Atoms tagged 0 stayed where the potentials put them, and those tagged 2 moved as one body. The undoped stacks' and crystalline oxides' values were calculated beforehand in the DFT code, with the same PAW files. A threshold shift is the vacuum step of a blank, which is the same stack with a layer of HfO₂, less this stack's.", "check_against_measurements": "This method missed its check: for six elements, differences between mean shifts were 0.32 V off, where 0.25 was allowed and predicting no change gives 0.44. That supports a large change's direction, and not its size. The other quantities are unchecked. No measured shift was compared for Ac. No measured shift was compared for Pb.", "limits": "There is no silicon channel, gate metal or fixed charge, and the layer was put at the interface by hand. The potentials have no explicit long-range electrostatics. PET-MAD's energies favour large dipoles more than r²SCAN's do, so it probably exaggerates differences between layers. The slab's free faces can set its gap. The melt's height is fixed by an assumed volume for each oxide, which the added thickness mostly repeats.", "note": "This is one small glass. Its step scatters from glass to glass by 0.6 to 1.2 V, depending on the layer, so only the mean of many is a prediction. A state's shares are as the DFT code divides it among the atoms, and another division would give other shares.", "zero_of_the_shifts": "The blank only adds HfO₂ to HfO₂, which should shift nothing, yet its vacuum step lies 0.26 ± 0.05 V from that of the stack with no layer, for an unknown cause. So the zero of these shifts is unsure by about that much, and those from the blank were mostly more negative than the measured ones.", "threshold_shift_of_all_cells_V": {"mean": -0.815, "standard_error": 0.072, "cells": 127, "mean_from_the_stack_with_no_layer": -0.549}, "r2SCAN": {"vacuum_step_hafnia_less_silica_eV": -0.839, "slab_gap_eV": 4.191, "highest_filled_state_shares": {"O": 0.86, "Si": 0.01, "Hf": 0.02, "Ac": 0.06, "Pb": 0.06}, "lowest_empty_state_shares": {"O": 0.44, "Si": 0.01, "Hf": 0.05, "Ac": 0.04, "Pb": 0.45}, "threshold_shift_V": -0.456, "largest_force_left_eV_per_angstrom": 0.101, "dopants": {"Ac": {"effective_coordination_number": 5.29, "oxygen_bond_angstrom": 2.496, "share_of_its_oxygens_on_Si": 0.46, "share_of_its_oxygens_on_Hf": 0.54}, "Pb": {"effective_coordination_number": 3.62, "oxygen_bond_angstrom": 2.372, "share_of_its_oxygens_on_Si": 0.25, "share_of_its_oxygens_on_Hf": 0.75}}, "Si_O_Si_bridges": 43, "oxygens_on_one_Si": 10, "O_O_bonds": 0}, "structure_from_the_learned_potentials": {"cell_angstrom": [10.5, 10.5, 30.0], "elements": "O O Si O O O O Si O O O Si O O O Si O Si Si O O O O O O O Si O Si Si O O O Si O O Si O Si O Si O O O O Si O O Si O Si O O O O Si O O Si O O Si Si O O Si Si O Si Si O O O O Hf O O O O O O O O O Hf Hf O Hf Hf O O Hf O Hf O O O Hf O Hf Hf O O O O O O Hf Hf O O O Hf Hf O O Hf O Hf O O Hf O O O Hf O O O O Hf Hf O Hf O O O Hf O O O O Hf Hf O Ac O O O Ac O O O Ac Ac Pb Ac Pb O O O Ac O", "tags": "1000100110000110010010110010011010101111100110011111001110000100111100112212111222122212111221121121212122212211121212112222122111122211211121211111111111111111111", "positions_angstrom": [[6.396, 8.931, 10.068], [10.329, 9.98, 5.574], [3.38, 1.358, 6.277], [6.757, 5.049, 8.471], [0.581, 9.753, 10.202], [6.169, 8.656, 5.774], [4.841, 9.188, 7.956], [4.135, 5.271, 12.288], [6.907, 3.779, 10.714], [3.032, 5.545, 5.349], [8.821, 7.913, 5.65], [7.364, 7.682, 6.317], [7.902, 3.769, 6.502], [8.436, 7.315, 10.485], [3.538, 1.8, 10.556], [0.332, 0.782, 6.392], [10.494, 8.426, 7.682], [4.373, 2.027, 9.19], [10.331, 9.633, 8.771], [9.469, 2.91, 8.498], [9.591, 3.889, 10.948], [4.723, 3.605, 9.098], [4.931, 5.485, 10.807], [5.588, 0.907, 9.256], [10.488, 4.592, 6.794], [1.016, 7.548, 5.383], [10.44, 3.288, 9.73], [3.54, 8.05, 6.011], [9.413, 3.357, 6.937], [4.962, 6.205, 14.946], [8.235, 2.828, 12.818], [0.295, 0.471, 7.996], [0.679, 1.963, 10.269], [10.304, 8.426, 6.052], [4.651, 7.813, 15.187], [1.853, 0.997, 5.957], [1.296, 6.389, 13.18], [8.227, 7.991, 13.074], [3.449, 0.484, 11.499], [9.789, 0.753, 12.12], [0.56, 0.599, 11.131], [9.912, 2.078, 6.07], [6.963, 6.157, 6.014], [4.156, 3.793, 12.889], [0.933, 4.488, 9.266], [3.625, 4.202, 6.115], [1.872, 6.428, 7.514], [2.617, 5.984, 12.282], [7.793, 8.364, 9.412], [4.012, 9.738, 10.546], [5.833, 4.565, 9.777], [1.501, 7.598, 14.28], [3.558, 1.579, 7.884], [3.666, 2.724, 5.425], [4.297, 0.442, 12.847], [5.195, 9.824, 9.4], [6.4, 5.836, 15.53], [4.324, 0.111, 5.81], [2.386, 6.914, 6.031], [5.187, 4.408, 6.482], [7.48, 7.823, 7.917], [8.858, 6.931, 12.053], [4.714, 9.126, 6.355], [2.556, 3.998, 7.338], [10.492, 6.777, 12.227], [8.433, 1.164, 12.964], [8.167, 4.001, 11.679], [1.901, 0.417, 12.015], [6.7, 4.818, 6.859], [1.29, 4.928, 7.75], [8.192, 5.454, 12.374], [8.765, 9.639, 9.206], [6.498, 5.812, 24.587], [1.248, 8.566, 22.826], [4.651, 9.183, 16.65], [1.24, 5.838, 22.635], [8.436, 4.951, 18.843], [10.34, 7.743, 16.991], [1.267, 4.778, 18.753], [4.752, 8.567, 22.815], [4.75, 0.592, 22.63], [6.498, 0.561, 24.582], [5.014, 6.269, 13.278], [2.996, 5.813, 24.581], [10.001, 9.685, 23.124], [8.246, 1.848, 24.219], [0.958, 2.016, 18.571], [8.247, 7.097, 24.217], [2.831, 8.608, 19.416], [2.898, 9.899, 21.025], [8.302, 10.116, 18.896], [4.748, 1.85, 24.213], [4.747, 3.316, 22.824], [4.749, 0.645, 20.551], [6.551, 4.651, 21.025], [9.998, 8.25, 24.651], [2.975, 4.543, 20.976], [8.23, 1.049, 20.375], [6.496, 8.253, 24.638], [4.768, 5.585, 20.522], [4.748, 7.102, 24.208], [6.518, 8.868, 17.359], [6.496, 3.002, 24.648], [6.302, 1.758, 20.146], [1.244, 3.313, 22.823], [9.995, 5.808, 24.587], [8.254, 8.562, 22.826], [9.906, 3.503, 18.827], [9.993, 4.432, 23.117], [9.994, 3.0, 24.644], [10.076, 10.043, 20.823], [10.021, 4.984, 20.877], [8.114, 5.919, 20.513], [2.994, 4.434, 23.117], [3.188, 7.927, 17.545], [3.001, 8.252, 24.638], [6.781, 8.73, 19.335], [10.001, 0.56, 24.596], [1.115, 0.884, 20.495], [6.055, 2.476, 16.198], [2.995, 3.002, 24.644], [3.001, 9.685, 23.113], [8.253, 0.586, 22.639], [4.749, 5.837, 22.631], [6.219, 6.97, 20.066], [1.246, 1.849, 24.216], [3.002, 0.561, 24.58], [1.713, 2.065, 15.522], [10.179, 10.357, 16.844], [6.565, 9.873, 20.989], [1.405, 0.796, 17.051], [6.498, 4.434, 23.118], [8.244, 3.309, 22.824], [1.245, 7.099, 24.215], [0.951, 7.567, 19.554], [3.267, 0.172, 16.685], [8.245, 5.837, 22.635], [1.405, 5.812, 20.501], [8.37, 2.197, 18.59], [4.706, 9.633, 19.07], [1.243, 0.59, 22.635], [3.258, 6.997, 20.463], [6.504, 9.685, 23.113], [10.067, 8.858, 18.654], [3.122, 1.775, 20.165], [10.34, 3.159, 14.647], [9.814, 3.695, 16.792], [7.149, 0.37, 12.574], [4.716, 4.854, 18.698], [6.642, 4.416, 17.334], [8.616, 7.693, 19.6], [9.978, 2.168, 20.607], [5.643, 10.325, 15.25], [5.909, 9.001, 13.157], [1.75, 6.215, 16.54], [10.065, 8.738, 14.891], [4.245, 2.091, 14.657], [3.12, 3.24, 18.467], [0.913, 5.167, 14.192], [8.864, 1.079, 14.528], [1.371, 10.017, 18.855], [7.619, 0.702, 16.633], [3.797, 5.274, 15.572]]}, "structure_after_r2SCAN": {"cell_angstrom": [10.5, 10.5, 30.0], "elements": "O O Si O O O O Si O O O Si O O O Si O Si Si O O O O O O O Si O Si Si O O O Si O O Si O Si O Si O O O O Si O O Si O Si O O O O Si O O Si O O Si Si O O Si Si O Si Si O O O O Hf O O O O O O O O O Hf Hf O Hf Hf O O Hf O Hf O O O Hf O Hf Hf O O O O O O Hf Hf O O O Hf Hf O O Hf O Hf O O Hf O O O Hf O O O O Hf Hf O Hf O O O Hf O O O O Hf Hf O Ac O O O Ac O O O Ac Ac Pb Ac Pb O O O Ac O", "tags": "1000100110000110010010110010011010101111100110011111001110000100111100112212111222122212111221121121212122212211121212112222122111122211211121211111111111111111111", "positions_angstrom": [[6.428, 8.949, 10.048], [10.329, 9.98, 5.574], [3.38, 1.358, 6.277], [6.757, 5.049, 8.471], [0.619, 9.754, 10.169], [6.169, 8.656, 5.774], [4.841, 9.188, 7.956], [4.228, 5.458, 12.151], [6.927, 3.842, 10.736], [3.032, 5.545, 5.349], [8.821, 7.913, 5.65], [7.364, 7.682, 6.317], [7.902, 3.769, 6.502], [8.543, 7.318, 10.343], [3.591, 1.802, 10.563], [0.332, 0.782, 6.392], [10.494, 8.426, 7.682], [4.392, 2.026, 9.186], [10.331, 9.633, 8.771], [9.469, 2.91, 8.498], [9.636, 3.838, 10.946], [4.723, 3.605, 9.098], [4.987, 5.63, 10.654], [5.614, 0.911, 9.22], [10.488, 4.592, 6.794], [1.016, 7.548, 5.383], [10.474, 3.289, 9.706], [3.54, 8.05, 6.011], [9.413, 3.357, 6.937], [5.323, 6.389, 14.751], [8.292, 2.974, 12.861], [0.295, 0.471, 7.996], [0.841, 2.006, 10.147], [10.304, 8.426, 6.052], [5.029, 7.996, 15.026], [1.853, 0.997, 5.957], [1.447, 6.615, 12.994], [8.422, 8.15, 12.863], [3.488, 0.484, 11.503], [9.829, 0.945, 11.883], [0.641, 0.651, 11.023], [9.912, 2.078, 6.07], [6.963, 6.157, 6.014], [4.214, 3.976, 12.719], [0.92, 4.532, 9.261], [3.625, 4.202, 6.115], [1.872, 6.428, 7.514], [2.759, 6.234, 12.087], [7.821, 8.394, 9.381], [4.03, 9.746, 10.521], [5.845, 4.582, 9.764], [1.627, 7.881, 14.021], [3.558, 1.579, 7.884], [3.666, 2.724, 5.425], [4.35, 0.453, 12.825], [5.214, 9.833, 9.39], [6.825, 6.066, 15.166], [4.324, 0.111, 5.81], [2.386, 6.914, 6.031], [5.187, 4.408, 6.482], [7.48, 7.823, 7.917], [9.003, 7.016, 11.917], [4.714, 9.126, 6.355], [2.556, 3.998, 7.338], [10.628, 6.838, 12.025], [8.547, 1.306, 12.846], [8.214, 4.084, 11.671], [1.927, 0.427, 11.967], [6.7, 4.818, 6.859], [1.29, 4.928, 7.75], [8.311, 5.565, 12.278], [8.762, 9.69, 9.165], [7.144, 6.106, 24.316], [1.894, 8.86, 22.555], [5.178, 9.405, 16.467], [1.886, 6.133, 22.364], [9.156, 5.216, 18.548], [10.685, 7.853, 16.886], [1.887, 4.984, 18.456], [5.398, 8.862, 22.544], [5.396, 0.887, 22.359], [7.144, 0.856, 24.311], [5.176, 6.438, 13.09], [3.642, 6.108, 24.31], [10.647, 9.98, 22.853], [8.892, 2.143, 23.948], [1.558, 2.218, 18.245], [8.893, 7.392, 23.946], [3.407, 8.838, 19.183], [3.533, 10.166, 20.767], [8.889, 10.335, 18.666], [5.394, 2.145, 23.942], [5.393, 3.611, 22.553], [5.369, 0.89, 20.267], [7.207, 4.906, 20.778], [10.644, 8.545, 24.38], [3.607, 4.782, 20.739], [8.888, 1.289, 20.13], [7.142, 8.548, 24.368], [5.406, 5.76, 20.225], [5.394, 7.397, 23.937], [7.084, 9.07, 17.118], [7.142, 3.297, 24.377], [6.951, 1.973, 19.982], [1.89, 3.608, 22.553], [10.641, 6.103, 24.316], [8.9, 8.857, 22.555], [10.522, 3.684, 18.463], [10.639, 4.727, 22.846], [10.64, 3.295, 24.373], [10.696, 10.328, 20.592], [10.663, 5.248, 20.663], [8.774, 6.133, 20.223], [3.64, 4.728, 22.846], [3.634, 8.218, 17.299], [3.647, 8.547, 24.367], [7.373, 8.929, 19.085], [10.647, 0.855, 24.325], [1.765, 1.161, 20.199], [6.513, 2.716, 16.113], [3.641, 3.296, 24.373], [3.647, 9.98, 22.842], [8.899, 0.881, 22.368], [5.395, 6.132, 22.36], [6.836, 7.08, 19.557], [1.892, 2.144, 23.945], [3.648, 0.856, 24.31], [2.162, 2.153, 15.179], [10.737, 10.464, 16.591], [7.138, 10.054, 20.74], [1.94, 0.958, 16.756], [7.144, 4.729, 22.847], [8.89, 3.604, 22.553], [1.891, 7.394, 23.944], [1.552, 7.797, 19.356], [3.839, 0.448, 16.495], [8.891, 6.132, 22.364], [2.04, 6.013, 20.212], [8.951, 2.429, 18.378], [5.298, 9.865, 18.793], [1.889, 0.885, 22.364], [3.915, 7.19, 20.123], [7.15, 9.98, 22.842], [10.638, 9.082, 18.466], [3.761, 2.029, 19.823], [10.808, 3.237, 14.241], [10.313, 3.779, 16.45], [7.238, 0.592, 12.396], [5.366, 4.906, 18.468], [7.318, 4.72, 17.007], [9.212, 7.968, 19.493], [10.638, 2.429, 20.32], [6.098, 10.52, 15.058], [6.109, 9.111, 12.967], [2.14, 6.464, 16.29], [10.178, 8.838, 14.822], [4.708, 2.242, 14.509], [3.79, 3.432, 18.013], [1.174, 5.406, 14.052], [9.194, 1.133, 14.324], [1.942, 10.247, 18.616], [8.096, 0.937, 16.478], [4.222, 5.448, 15.461]]}, "run_times": ["melt and quench of 2 cells with the learned potential PET-MAD, 64 runs (163 atoms): 2,033 to 6,212 s each on 4 vCPUs (AMD EPYC, Intel Xeon).", "r²SCAN relaxation, 128 runs (163 atoms): 341 to 1,994 s each on 16 vCPUs (AMD EPYC, Intel Xeon).", "HSE06 single point, 4 runs (163 atoms): 802 to 1,280 s each on 16 vCPUs (AMD EPYC, Intel Xeon)."]}